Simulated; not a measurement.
{"material": "amorphous Nb₅₀Hf₂₅La₂₅ oxide", "nominal_atomic_percent": {"Hf": 8.0, "La": 8.0, "Nb": 16.0, "O": 68.0}, "how_its_cells_were_made": "The learned potential PET-MAD-S 1.6 cooled 6 melts of about 100 atoms (starting temperature 4300 to 4500 K) at 94 to 99 K/ps, with its pressure corrected to DFT's, to 45% of their starting temperature, and then to 300 K in a few ps. VASP, in r²SCAN+rVV10 without spin, then relaxed each glass's atoms and volume at 0 K. Springs kept the hot anions from pairing. So fast a quench leaves more disorder than a real glass has, and the composition may really crystallise or unmix.", "cell": "Number 3 of 6. One cell's values scatter about the glass's.", "atoms_in_the_cell": {"Hf": 8, "La": 8, "Nb": 16, "O": 68}, "structure": {"method": "A learned potential's quench, last relaxed in r²SCAN+rVV10 by our DFT code.", "cubic_cell_side_angstrom": 11.165, "positions_angstrom": {"Hf": [[6.98, 7.73, 8.19], [3.38, 7.76, 9.48], [7.0, 4.35, 8.63], [6.64, 2.63, 5.25], [1.18, 6.13, 11.08], [4.24, 4.61, 4.18], [3.88, 7.04, 1.75], [6.76, 5.5, 2.22]], "La": [[4.97, 8.37, 4.84], [3.12, 11.07, 1.04], [8.22, 10.77, 8.99], [3.68, 3.97, 10.16], [2.59, 1.28, 4.54], [10.8, 3.81, 5.86], [1.41, 6.77, 4.81], [8.63, 8.71, 3.64]], "Nb": [[7.33, 5.87, 5.45], [10.08, 5.74, 2.57], [6.07, 8.86, 0.57], [1.05, 3.32, 2.35], [9.46, 1.23, 4.13], [5.1, 0.06, 7.52], [1.75, 1.69, 7.9], [10.08, 7.45, 7.18], [0.62, 9.69, 9.67], [0.68, 9.05, 2.13], [3.85, 5.79, 7.18], [6.22, 0.02, 2.75], [5.94, 1.52, 10.94], [8.76, 2.46, 0.94], [10.7, 3.41, 9.45], [2.06, 9.49, 6.72]], "O": [[10.88, 2.37, 7.84], [1.68, 2.95, 9.37], [0.11, 5.15, 9.65], [6.91, 7.68, 6.1], [10.42, 2.47, 11.03], [4.18, 8.73, 11.05], [6.06, 3.25, 10.09], [5.99, 6.99, 0.97], [5.89, 0.41, 9.37], [1.84, 7.41, 1.61], [9.94, 8.09, 5.56], [6.68, 6.88, 3.8], [0.38, 4.89, 3.74], [7.27, 1.28, 3.89], [2.85, 5.02, 5.79], [2.69, 5.87, 8.66], [10.22, 3.74, 2.08], [0.1, 6.02, 6.76], [6.76, 1.69, 1.52], [8.8, 8.62, 8.16], [8.85, 2.52, 5.39], [7.81, 4.07, 1.21], [10.88, 7.44, 3.17], [5.48, 10.87, 0.75], [1.81, 2.7, 6.35], [6.28, 1.24, 6.75], [1.54, 0.17, 6.56], [6.97, 6.09, 9.35], [8.49, 6.23, 7.19], [4.9, 7.32, 8.22], [4.12, 1.9, 0.1], [6.52, 4.34, 4.0], [1.63, 1.62, 2.02], [4.73, 5.09, 2.18], [2.8, 9.5, 8.66], [8.06, 1.42, 10.59], [4.46, 0.45, 3.1], [7.12, 4.17, 6.57], [1.34, 9.08, 5.12], [8.95, 5.53, 4.49], [10.67, 6.21, 0.88], [10.2, 9.75, 2.22], [8.89, 3.73, 9.04], [4.89, 4.47, 8.09], [3.94, 10.4, 6.17], [3.61, 1.25, 8.1], [1.21, 9.81, 0.39], [4.66, 2.75, 4.97], [5.23, 5.82, 5.68], [3.03, 7.69, 6.5], [9.29, 1.22, 2.2], [3.34, 6.21, 11.05], [0.07, 2.02, 4.18], [7.31, 9.68, 1.76], [1.32, 7.79, 9.97], [0.38, 8.89, 7.75], [9.45, 10.78, 4.83], [1.67, 4.29, 0.86], [2.58, 3.56, 3.49], [8.48, 6.62, 2.12], [3.51, 6.66, 3.72], [6.56, 10.0, 4.16], [1.88, 10.17, 2.91], [4.7, 8.77, 2.38], [0.99, 0.27, 9.18], [6.24, 9.73, 7.65], [6.93, 8.9, 10.08], [10.05, 9.84, 10.08]]}}, "density": {"method": "The volume that VASP's r²SCAN+rVV10 gave after the learned potential's quench.", "known_error": "It was 4% from the measured density (root mean square) in 45 oxide glasses and dense films.", "g_per_cm3": 6.1}, "thermal_conductivity": {"method": "Calculated by the harmonic theory of Allen and Feldman, in r²SCAN+rVV10 without spin, by our plane-wave PAW DFT code. That relaxed the cell's atoms again at its volume, to 0.003 eV/Å, and found its force constants by perturbation theory, at 500 eV and Γ. They were interpolated to 4×4×4 wavevectors, with the long-ranged forces of the Born charges. A mode's diffusivity sums its couplings to the others by the heat flux, and we gave that sum's delta function a Gaussian's standard deviation of 1.1 meV, which is four spacings of the lower half of the modes. The modes have Bose–Einstein statistics, and the structure is frozen at every temperature. Anharmonicity, the long free paths of sound waves, any electrons' heat and a film's interfaces are left out.", "known_error": "It usually reads low, and it failed its check on films. For about 55 bulk oxide glasses at room temperature, it gave a median 0.8 of the measured value, and 0.65 to 1.1 for eight in ten. About a quarter of those were measured as diffusivities, which we multiplied by our own heat capacities. For 19 oxide and nitride films the median was 0.8 too, but that range was 0.5 to 1.6, and it predicted the changes between one laboratory's films no better than assuming none. In–Zn and In–Ga–Zn oxides read 0.45 to 0.75, and no oxide of Hf or Zr could be checked. Other temperatures are nearly unchecked, and the cold values can be much lower still, as Si₃N₄'s was at 100 K.", "at_300_k_w_per_m_k": 0.726, "along_x_y_and_z_at_300_k_w_per_m_k": [0.761, 0.73, 0.686], "by_temperature_w_per_m_k": {"100 K": 0.376, "150 K": 0.51, "200 K": 0.607, "250 K": 0.676, "300 K": 0.726, "400 K": 0.788, "500 K": 0.823, "600 K": 0.844}}, "dielectric_response": {"method": "Perturbation theory in r²SCAN+rVV10 by our DFT code, on a shifted 2×2×2 mesh, with the ions' part from the harmonic modes at Γ. One soft mode can dominate that part in a cell.", "known_error": "These weren't themselves checked against measurements. In 356 oxide cells both constants were a median 2% above those of a method in VASP, whose static constant erred by about 25% against measured oxides. That one was 1.6 to 1.8 times too high for five of nine films with much La or Zr, and only 0.4 to 0.6 of the four highest measured constants, those of Nb₂O₅, SrTa₂O₆, LaLuO₃ and a bismuth borate.", "electronic_dielectric_constant": 4.46, "static_dielectric_constant": 22.0, "mean_born_charges_e": {"Hf": 5.2, "La": 4.43, "Nb": 5.78, "O": -2.49}}, "run_times": ["r²SCAN+rVV10 relaxation, perturbation theory with a field and Allen–Feldman sums in our DFT code (100 atoms): 636 s on 16 vCPUs (AMD EPYC)."]}